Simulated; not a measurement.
{"formula": "Y6MoSb2", "space_group": "P-62m", "property": "electric field gradients and quadrupole couplings", "method": {"name": "r²SCAN+rVV10", "program": "dft", "known_error": "In our tests on 74 crystals, none a known magnet or with a U, 83 quadrupole couplings lay typically 10% from the measured ones, but small ones can be far off, and in four salts with nearly degenerate d orbitals Fe's Mössbauer splittings were mostly 1.6 to 3 times too large."}, "notes": ["The gradients are for atoms at rest. Vzz is the tensor's principal value of largest size. A coupling is the size of eQVzz/h, for the isotope's tabulated quadrupole moment Q (Stone, IAEA, INDC(NDS)-0833, 2021). A site's number counts its element's sites in the structure's order.", "Spin–orbit coupling is left out, which can move the gradients at and beside Sb. In our tests it moved some heavy elements' by next to nothing, and Bi's in Bi₂Se₃ by over half.", "The gradients are those of the magnetic state, whose order, uneven filling of the orbitals or slight distortion can give a site a gradient or an asymmetry that the structure's symmetry forbids. Where it makes a site's atoms differ, the largest is given. An NQR line leaves out the hyperfine field of that order, which would split it."], "caution": "Some of these results are doubtful; see the notes after them.", "values": {"sites": {"Y1": {"Vzz_1e21_V_per_m2": -5.72, "asymmetry": 0.08}, "Y2": {"Vzz_1e21_V_per_m2": -1.53, "asymmetry": 0.78}, "Mo": {"Vzz_1e21_V_per_m2": 7.38, "asymmetry": 0.0, "isotope": "95Mo", "quadrupole_coupling_size_MHz": 3.93, "highest_NQR_line_MHz": 1.18}, "Sb": {"Vzz_1e21_V_per_m2": -0.5, "asymmetry": 0.0, "Vzz_axis": "along c", "isotope": "121Sb", "quadrupole_coupling_size_MHz": 6.59, "highest_NQR_line_MHz": 1.98}}}, "structure": {"cell": {"a": 8.149, "c": 4.346}, "sites": [["Y", "3f", 0.4019, 0, 0], ["Y", "3g", 0.7609, 0, 0.5], ["Mo", "1a", 0, 0, 0], ["Sb", "2d", "1/3", "2/3", 0.5]], "relaxed_in": "r²SCAN+rVV10", "starting_structure": "a guess, made by putting other elements into another crystal's structure, and relaxing or resizing it with learned potentials"}, "ground_state": {"method": "r²SCAN+rVV10", "program": "dft", "energy_above_hull_meV_per_atom": 41, "magnetic_order": "ferrimagnetic"}, "notes_on_the_results": {"notes": ["By Löwdin's projections, Sb's p orbital along the axis of Vzz holds 1.34 electrons, and the two across it 1.32 each on average. These counts move charge from anions to cations, so they compare only between sites with like neighbours, and to about 0.03 electron. In our tests an imbalance of under 0.2 electron followed the gradient poorly.", "At Y1, Y2 and Mo, a coarser mesh of k-points may change the gradient by up to a quarter, or by 0.04 × 10²¹ V/m² where it is small.", "The remaining notes are on the crystal's structure and ground state.", "DFT often gives a metal weak moments that the real one lacks, so this one's may not be real."]}, "run_times": {"this_property": ["r²SCAN+rVV10 single point with electric field gradients, 2 runs (9 atoms, spin-polarised): 81 s (960 k-points) and 2.4 min (1,900 k-points) on 16 vCPUs (AMD EPYC).", "r²SCAN+rVV10 single point (9 atoms, 432 k-points, spin-polarised): 57 s on 16 vCPUs (AMD EPYC).", "Together these used 74 vCPU-minutes."]}}